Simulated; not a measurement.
{"formula": "Zr2CoCu", "space_group": "Fm-3m", "property": "optical response and colour of a metal", "method": {"name": "r²SCAN", "program": "dft", "known_error": "In our tests on 21 metals, its reflectance near 633 nm missed the measured one by 4 percentage points in the median, but by 19 to 28 in copper, TiN and AuAl₂, and in an earlier test by 38 in VN."}, "notes": ["The spectrum is that of independent particles, without local fields or spin–orbit coupling. The free electrons' damping isn't calculated, but taken as 0.1 eV. The transitions between bands are smeared by 0.1 eV, and their lifetimes, which would smooth peaks and dips, are left out.", "A reflectance is a flat surface's at normal incidence, and the colour is that of its mirror reflection in daylight. They and ε are means over polarisations. The film is free-standing and has that mean ε, and the sunlight is AM1.5G. The sphere is far smaller than the wavelength, and a value for a range is a mean over photon energy. The dip is the lowest clear local minimum from 390 to 750 nm, and its place is only rough.", "r²SCAN puts the filled d bands of Cu too high, so any transitions from them begin too low, in a true metal by some tenths of an eV. These are the figures of the magnetic order that is given, and can change much with that order. The plasma energy and colour can be far off if the moments are false.", "The lowest plasmon is taken as the first energy at which ε₁ rises through zero with an ε₂ under 2, or under 5 if that zero is sharp. The strongest peak of energy loss can lie far higher. Over 8 eV ε₁ often grazes zero, so the plasmon can be many eV wide, and another zero could have counted. Its energy hasn't been tested against measurement.", "The remaining notes are on the crystal's structure and ground state.", "r²SCAN puts the magnetic metals Cr, Fe and Co too low in energy beside many of their compounds, so one that has been made can seem unstable, most of all where that element is among its competing phases.", "r²SCAN can give a metal moments that are too large, or that the real one lacks, and can choose the wrong order."], "values": {"unscreened_plasma_energy_of_free_electrons_eV": 4.63, "lowest_plasmon_eV": 14.56, "interband_onset_eV": null, "reflectance_percent": {"450 nm": 41, "550 nm": 45, "633 nm": 49, "650 nm": 51}, "permittivity_at_633_nm": {"ε1": -0.85, "ε2": 14}, "dip_in_reflectance": {"wavelength_nm": 490, "reflectance_percent": 40}, "interband_ε2": {"0.5 eV": 28, "0.75 eV": 48, "1 eV": 36, "1.25 eV": 25, "1.5 eV": 18, "2 eV": 14, "3 eV": 13, "5 eV": 9.9}, "plasmonic_quality_−ε1/ε2_at_633_nm": 0.06, "colour_CIELAB": {"L*": 73, "a*": 3, "b*": 5, "C*": 5}, "sunlight_absorbed_by_an_opaque_piece_percent": 45, "daylight_through_a_10_nm_film_percent": 33, "absorption_of_a_small_sphere_in_water_um2_per_um3": {"400 to 700 nm": 16, "700 to 1350 nm": 6.2}, "mean_interband_ε2_from_800_to_2500_nm": 32}, "structure": {"cell": {"a": 6.476}, "sites": [["Zr", "8c", 0.25, 0.25, 0.25], ["Co", "4a", 0, 0, 0], ["Cu", "4b", 0.5, 0.5, 0.5]], "relaxed_in": "r²SCAN", "starting_structure": "a calculated one from the Alexandria database"}, "ground_state": {"method": "r²SCAN", "program": "dft", "energy_above_hull_meV_per_atom": 43, "magnetic_order": "ferrimagnetic"}, "notes_on_the_results": {"notes": ["The mean ε₁ first rises through zero at 2.03 eV, but with an ε₂ of 14 that is too damped to count as a plasmon. The lowest zero that is sharp, or has little loss, is the plasmon at 14.56 eV.", "Up to 8 eV, the mean ε₂ of the transitions between bands has local peaks of 49 at 0.8 eV and 17 at 3.3 eV. It is already over 1 at 0.3 eV, the lowest energy that is looked at, so no onset is given. A clear window, in which it stays under 1 just above the plasmon, is looked for only where the plasmon lies under 5 eV.", "The absorption of a small sphere of it in water has no strong, clear peak between 0.5 and 5 eV, but rises to 54 μm² per μm³ by 5 eV. The sphere's plasmon needs ε₁ near −3.5 and a small ε₂."]}, "run_times": {"this_property": ["r²SCAN single point with independent-particle optics (4 atoms, 15×15×15 k-mesh, 68 bands, k·p interpolation between the k-points, spin-polarised): 1.9 min on 4 vCPUs (Intel Xeon)."]}}